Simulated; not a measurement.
{"formula": "CsNpBr6", "space_group": "C2/c", "property": "refractive index and optical absorption", "method": {"name": "r²SCAN+rVV10 by independent particles, moved to HSE06's gap, without excitons, local fields, phonons or spin–orbit coupling", "program": "dft", "known_error": "We have no test on magnets, and in our tests on 54 other crystals with direct gaps over 1.2 eV, it missed the refractive index measured below the gap by 3% on average."}, "notes": ["Spin–orbit coupling, which is left out, splits a partly filled f shell, and may change the gap and this spectrum markedly.", "The onsets share the error of HSE06's gap. We have no test on such magnets, and in our tests on four magnetic dioxides of actinides HSE06 missed the measured gap by 0.3 eV on average.", "Coordinates of k are in the reciprocal axes of the conventional cell.", "The remaining notes are on the crystal's structure and ground state.", "A partly filled 5f shell has several states in r²SCAN, and a calculation can end in one that is up to 0.1 eV per atom above the lowest, with another gap and another ranking of the magnetic orders. An order of the 5f electrons can distort a crystal far more here than it really does: in our tests it strained a cubic one by 3.5%.", "The ground state's moments on neptunium are the spins alone, without the orbital moments that spin–orbit coupling brings. The real moments on neptunium, and their order, may be quite different, or they may vanish.", "r²SCAN puts the filled 5f levels of neptunium too high and the empty ones too low, so the real gap may be much wider than r²SCAN's, as it was by 1.5 to 2 eV in our tests of three dioxides.", "r²SCAN+rVV10 can choose the wrong magnetic order, or give one to a crystal that really has none."], "caution": "Some of these results are doubtful; see the notes after them.", "structure": {"cell": {"a": 6.819, "b": 12.912, "c": 13.29, "beta": 103.63}, "sites": [["Cs", "4e", 0, 0.3094, 0.25], ["Np", "4a", 0, 0, 0], ["Br", "8f", 0.0946, 0.1618, 0.8943], ["Br", "8f", 0.1918, 0.388, 0.5341], ["Br", "8f", 0.2397, 0.0693, 0.1774]], "relaxed_in": "r²SCAN+rVV10", "starting_structure": "a calculated one from the Alexandria database"}, "values": {"refractive_index_at_long_wavelengths": 2.06, "electronic_permittivity": 4.26, "refractive_index_at_589_nm": 2.32, "refractive_index_at_589_nm_by_polarisation": {"along b": 2.28, "at 45° from a": 2.31, "at 31° from c": 2.35}, "birefringence_at_long_wavelengths": 0.024, "birefringence_at_589_nm": 0.073, "abbe_number": null, "onset_of_direct_absorption_at_1_per_μm_eV": 1.89, "onset_above_band_gap_eV": 0.12, "onset_of_direct_absorption_at_10_per_μm_eV": 2.46, "direct_absorption_at_589_nm_per_μm": 1.7, "efficiency_of_an_ideal_solar_cell_0.5_μm_thick_by_direct_absorption_percent": 23.6}, "ground_state": {"method": "r²SCAN+rVV10", "program": "dft", "energy_above_hull_meV_per_atom": 26, "magnetic_order": "ferromagnetic", "kind_of_order_is_decided_in_this_method": false}, "notes_on_the_results": {"notes": ["Every transition is moved up by 0.96 eV, which makes the least direct gap 1.77 eV, as in HSE06. That is also its band gap.", "The transition across r²SCAN+rVV10's least direct gap, at the zone-boundary point k = (0, 1, 0), is forbidden or nearly so: its Kane energy 2|p|²/m is under 0.01 eV. The first transition at that point whose mean Kane energy is 1 eV or more lies 2.54 eV higher.", "Some polarisation reaches 1 per μm at 1.87 eV, and at 2.02 eV all of them do, a spread of 0.15 eV. The first polarisation lies nearly perpendicular to the bc plane and the last perpendicular to the ab plane, 79° apart.", "Up to 9 eV, the mean ε₂, smoothed by 0.1 eV, has 5 peaks, of which the lowest in energy and the most prominent are 2.3 at 2.6 eV, 2.9 at 4.8 eV, 2.3 at 5.8 eV and 3.2 at 7.2 eV.", "Light of 589 nm lies above the direct gap, so the index there is the real part of a complex one, which we haven't tested and which can change fast with the wavelength. The mean index doesn't rise from 656 nm to 486, where it is 2.33 and 2.30, so it has no Abbe number.", "Sunlight (AM1.5G) offers 20.4 mA/cm² above the band gap of 1.77 eV, of which a film 500 nm thick on a mirror, with no reflection at its front, absorbs 17.5. With only the radiative loss of a perfect absorber with that gap, a film's efficiency would be 23.6%. That is as uncertain as the absorption near the edge.", "The shift exceeds the gap that it corrects, so the strength of the absorption near the edge is uncertain. Where that absorption is strong, the index is uncertain too, even at long wavelengths. In a magnet one shift for all transitions is crude, and those within an ion's own shell, which colour many such crystals, are missing. With Np, spin–orbit coupling could lower the edge by anything from almost nothing to about 1.2 eV, and no value from this spectrum is corrected for that. If p, d or f levels of Np form a band edge, spin–orbit coupling mixes them, which can brighten a weak or forbidden transition, though not one that parity forbids, and can shrink the spread between polarisations. r²SCAN+rVV10 misplaces the f levels of Np, so the transitions from or to them are unreliable.", "The remaining notes are on the crystal's structure and ground state.", "The crystal's relaxation moved far from the starting structure.", "The crystal's relaxation began in space group P-31c with 16 atoms in the primitive cell, and didn't keep that symmetry.", "The magnetic order is undecided, since the lowest states are too close to rank with confidence."]}, "run_times": {"this_property": ["HSE06 single point with band energies (16 atoms, 12 k-points, bands at 4 k-points, spin-polarised): 10 min on 16 vCPUs (Intel Xeon).", "PBEsol+U single point, 2 runs (16 atoms, 9 k-points, spin-polarised): 30 s to 3.3 min each on 4 vCPUs (Intel Xeon).", "PBEsol+U search for the lowest filling of the orbitals (16 atoms, 9 k-points, spin-polarised, light settings): 3.0 min on 4 vCPUs (Intel Xeon).", "HSE06 single point with band energies, with its SCF unconverged, 2 runs (16 atoms, 12 k-points, bands at 4 k-points, spin-polarised): 1.8 to 4.1 min each on 16 vCPUs (Intel Xeon).", "r²SCAN+rVV10 single point with independent-particle optics, 2 runs (16 atoms, 75 k-points, spin-polarised): 2.2 min (1 k-point for the optics, 52 empty bands) and 24 min (121 empty bands, k·p interpolation between the k-points) on 16 vCPUs (Intel Xeon).", "Together these used 12 vCPU-hours."]}}